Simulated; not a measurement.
{"material": "ZrB₂ on diamond(111)", "family": "contacts to diamond", "design": {"semiconductor": "diamond", "face": "(111)", "contact": "ZrB2", "termination": null}, "name": "ZrB₂ on diamond(111)", "semiconductor": "diamond", "semiconductor_face": "(111)", "contact": "ZrB2", "contact_structure": "AlB₂ type", "contact_space_group": "P6/mmm", "spin": "none, so any magnetic order is left out", "terminating_element": null, "segregated_element": null, "method": "Periodic cells of alternating semiconductor and contact, each with two interfaces and its own orientation of the contact, which takes the strain. The learned potential PET-MAD chose each cell's endings and arrangement. Our DFT code then relaxed all but the semiconductor's middle in r²SCAN (PAW, 480 eV). A barrier joins r²SCAN's Fermi level to the bulk's HSE06 band edges through the electrostatic potential in that middle, with spin–orbit coupling in the valence edge. It and the interface energy are means of the cell's two interfaces. The interface energy is against the bulk semiconductor and the strained contact, whose strain energy is the learned potential's, at the chemical potentials given, which are in the middle of any range that is left free, and against the pure element for any added atoms. That with no reservoir has each cell at the potentials that favour it least, of those that the two crystals allow. A relaxation has settled once its forces are under 0.12 eV/Å and the next step promises under 0.03 eV, or once they are under 0.35 eV/Å and two steps have gained under 0.03 eV.", "check_against_measurements": {"summary": "This method failed its comparison with measurements on such contacts. Against published hole barriers of 38 contacts on bare or terminated diamond, it was 0.62 eV off (root mean square), and 0.31 eV too high on average. The difference between two contacts or terminations was 0.66 eV off, which ties with the 0.67 eV of predicting none. Compounds and interface energies are unchecked. That comparison came before terminated faces were made to keep their order, and a rerun of most of those cases was no better. The calculated gap is 5.30 eV, against a measured 5.47 (as quoted by Baumann and Nemanich, Journal of Applied Physics 83, 2072, 1998). So these values are this method's, and aren't known to be a real contact's.", "properties": {}}, "notes": ["every interface is clean and at 0 K; the search lets the outer 3 to 4 Å of each crystal mix, which for a reactive metal can take up most or all of the contact, as that may be only 11 Å thick", "the search is short and can miss the lowest arrangement, and the barriers have no image lowering or band bending", "the k-mesh is shifted to leave out the zone's centre, so states at a band's very edge aren't sampled; a negative barrier means that the Fermi level lies in the band, and its size is rough", "VASP supplied the band edges' small steps from the k-mesh to the true extrema, and the spin–orbit shift"], "electron_barrier_eV": 4.29, "hole_barrier_eV": 1.0, "hse06_band_gap_eV": 5.3, "interface_energy_J_per_m2": 3.63, "interface_energy_with_no_reservoir_J_per_m2": 4.12, "values_are": "means over the cells", "cells_without_a_result": 0, "barrier_standard_error_eV": 0.08, "barrier_standard_error_is": "from the 0.14 eV by which such a contact's cells usually scatter", "chemical_potentials_against_the_elements_eV": {"C": 0.0, "Zr": -1.6, "B": -0.8}, "cells": [{"contact_face": "(0001)", "contact_strains_percent": [5.1, 5.1], "area_angstrom2": 38.4, "formula": "C140B32Zr20", "electron_barrier_eV": 4.19, "hole_barrier_eV": 1.1, "interface_energy_J_per_m2": 3.26, "rough_electron_barriers_at_the_semiconductors_upper_and_lower_faces_from_the_field_in_its_middle_eV": [4.14, 4.25], "k_mesh": [6, 6, 1], "largest_force_eV_per_angstrom": 0.127, "relaxation_settled": true, "thickest_mixed_layer_angstrom": 0.0, "contact_atoms": 52, "contact_atoms_over_3.6_angstrom_from_the_semiconductors": 44, "structure_from_the_learned_potential": {"lattice_angstrom": [[-1.259, 6.541, 0.0], [-5.035, -4.361, 0.0], [1.259, 0.008, 36.796]], "species": ["B", "B", "B", "B", "B", "B", "B", "B", "Zr", "Zr", "Zr", "Zr", "C", "C", "C", "C", "C", "C", "C", "C", "C", "C", "C", "C", "C", "C", "C", "C", "C", "C", "C", "C", "C", "C", "C", "C", "C", "C", "C", "C", "C", "C", "C", "C", "C", "C", "C", "C", "C", "C", "C", "C", "C", "C", "C", "C", "C", "C", "C", "C", "C", "C", "C", "C", "C", "C", "C", "C", "C", "C", "C", "C", "C", "C", "C", "C", "C", "C", "C", "C", "C", "C", "C", "C", "C", "C", "C", "C", "C", "C", "C", "C", "C", "C", "C", "C", "C", "C", "C", "C", "C", "C", "C", "C", "C", "C", "C", "C", "C", "C", "C", "C", "C", "C", "C", "C", "C", "C", "C", "C", "C", "C", "C", "C", "C", "C", "C", "C", "C", "C", "C", "C", "C", "C", "C", "C", "C", "C", "C", "C", "C", "C", "C", "C", "C", "C", "C", "C", "C", "C", "C", "C", "Zr", "Zr", "Zr", "Zr", "B", "B", "B", "B", "B", "B", "B", "B", "Zr", "Zr", "Zr", "Zr", "B", "B", "B", "B", "B", "B", "B", "B", "Zr", "Zr", "Zr", "Zr", "B", "B", "B", "B", "B", "B", "B", "B", "Zr", "Zr", "Zr", "Zr"], "cartesian_positions_angstrom": [[-1.254, 0.719, -12.208], [-0.653, 2.558, -12.186], [-1.221, 5.821, -12.187], [-3.145, 0.319, -12.185], [-1.888, 3.974, -12.161], [-3.755, -1.457, -12.16], [-4.414, 1.823, -12.16], [-3.771, 3.626, -12.135], [-2.564, 2.051, -10.499], [-1.75, -1.08, -10.499], [-4.484, -3.169, -10.499], [-5.032, -0.005, -10.49], [-1.256, 0.726, -8.531], [-3.776, 0.74, -8.509], [-5.029, -1.463, -8.51], [-1.268, 5.075, -8.506], [-2.527, 2.933, -8.427], [-2.542, -1.459, -8.425], [-5.009, 2.896, -8.425], [-1.257, -0.731, -8.017], [-5.027, -2.909, -8.016], [-2.516, 1.456, -8.016], [-3.782, -0.721, -7.994], [-1.26, 3.622, -7.991], [-5.041, 1.454, -7.991], [-3.778, 3.642, -7.943], [-1.258, -0.723, -6.425], [-5.04, -2.901, -6.422], [-2.515, 1.458, -6.42], [-3.787, -0.718, -6.418], [-1.25, 3.637, -6.416], [-5.034, 1.444, -6.415], [-3.779, 3.636, -6.394], [-2.519, 0.002, -5.918], [-1.259, 2.184, -5.913], [0.002, 0.003, -5.92], [-3.777, 2.181, -5.912], [-2.515, 4.363, -5.915], [-5.039, 0.001, -5.897], [-3.781, -2.175, -5.909], [-1.257, 2.182, -4.367], [-2.517, 0.002, -4.368], [-1.259, 6.543, -4.369], [-3.776, 2.175, -4.374], [-2.515, 4.365, -4.376], [-5.034, -0.001, -4.364], [-3.781, -2.176, -4.369], [-5.035, -1.452, -3.85], [-1.26, 5.086, -3.854], [-3.777, 0.728, -3.851], [-5.031, 2.909, -3.86], [-1.258, 0.729, -3.855], [-2.52, 2.909, -3.861], [-2.517, -1.454, -3.857], [-5.036, -1.454, -2.313], [-1.259, 5.088, -2.313], [-3.777, 0.727, -2.313], [-5.036, 2.907, -2.313], [-1.259, 0.727, -2.313], [-2.518, 2.907, -2.313], [-2.518, -1.454, -2.313], [-3.777, -0.727, -1.799], [-5.036, 1.454, -1.799], [-2.518, 1.454, -1.799], [-3.777, 3.634, -1.799], [-5.036, -2.907, -1.799], [-1.259, 3.634, -1.799], [-1.259, -0.727, -1.799], [-3.777, -0.727, -0.257], [-5.036, 1.454, -0.257], [-2.518, 1.454, -0.257], [-3.777, 3.634, -0.257], [-5.036, -2.907, -0.257], [-1.259, 3.634, -0.257], [-1.259, -0.727, -0.257], [-2.518, 0.0, 0.257], [-3.777, 2.18, 0.257], [-1.259, 2.18, 0.257], [-2.518, 4.361, 0.257], [-3.777, -2.18, 0.257], [-5.036, 0.0, 0.257], [-1.259, 6.541, 0.257], [-2.518, 0.0, 1.799], [-3.777, 2.18, 1.799], [-1.259, 2.18, 1.799], [-2.518, 4.361, 1.799], [-3.777, -2.18, 1.799], [-5.036, 0.0, 1.799], [-1.259, 6.541, 1.799], [-1.259, 0.727, 2.313], [-2.518, 2.907, 2.313], [-5.036, -1.454, 2.313], [-1.259, 5.088, 2.313], [-2.518, -1.454, 2.313], [-3.777, 0.727, 2.313], [-5.036, 2.907, 2.313], [-1.266, 0.729, 3.854], [-2.516, 2.907, 3.856], [-5.038, -1.452, 3.852], [-1.25, 5.09, 3.851], [-2.52, -1.452, 3.863], [-3.774, 0.734, 3.854], [-5.04, 2.904, 3.855], [-1.251, -0.726, 4.361], [-3.784, -0.719, 4.361], [-5.032, 1.454, 4.368], [-5.04, -2.907, 4.354], [-3.778, 3.628, 4.364], [-1.257, 3.639, 4.36], [-2.52, 1.457, 4.369], [-5.039, -2.911, 5.89], [-3.776, -0.724, 5.901], [-3.782, 3.635, 5.905], [-1.262, -0.725, 5.899], [-2.519, 1.451, 5.902], [-1.261, 3.634, 5.895], [-5.033, 1.45, 5.904], [-1.259, 2.181, 6.401], [-2.517, 4.362, 6.406], [-5.038, -0.003, 6.413], [-3.787, -2.181, 6.406], [-2.517, 0.002, 6.417], [-6.294, 2.178, 6.409], [-3.777, 2.18, 6.414], [-1.259, 2.178, 7.939], [-2.517, 4.356, 7.95], [-2.519, 0.004, 7.962], [-3.781, -2.184, 7.95], [0.001, 0.0, 7.963], [-5.043, -0.0, 7.966], [-3.778, 2.178, 7.966], [-2.519, -1.456, 8.441], [-1.255, 0.738, 8.456], [-5.046, -1.461, 8.454], [-2.509, 2.899, 8.455], [-5.036, 2.907, 8.466], [-1.264, 5.088, 8.467], [-3.783, 0.726, 8.468], [-2.524, -1.459, 9.988], [-2.516, 2.902, 10.027], [-5.04, -1.458, 10.026], [-1.258, 0.729, 10.027], [-5.033, 2.908, 10.058], [-1.268, 5.09, 10.058], [-3.776, 0.727, 10.058], [-3.781, -0.753, 10.466], [-1.289, -0.714, 10.467], [-3.753, 3.64, 10.468], [-2.518, 1.442, 10.553], [-5.028, -2.908, 10.548], [-1.264, 3.639, 10.549], [-5.039, 1.451, 10.577], [-1.26, 2.178, 12.536], [-3.727, 0.125, 12.542], [-1.808, 5.341, 12.542], [-4.543, 3.252, 12.542], [-2.518, -1.457, 14.181], [-4.402, -1.804, 14.206], [-1.876, 0.347, 14.206], [-2.534, 3.626, 14.206], [-3.144, 1.849, 14.23], [-5.069, -3.652, 14.23], [-5.637, -0.388, 14.23], [-5.036, 1.45, 14.253], [-3.771, -0.003, 15.951], [-1.259, 2.178, 15.95], [-4.408, 3.273, 15.951], [-1.892, 5.444, 15.951], [-3.147, 1.817, 17.687], [-5.662, -0.364, 17.687], [-2.516, -1.455, 17.687], [-5.034, -3.637, 17.686], [-1.886, 0.362, 17.687], [-4.405, -1.818, 17.687], [-2.516, 3.632, 17.687], [-5.034, 1.452, 17.688], [-3.775, -0.001, 19.418], [-1.257, 2.18, 19.422], [-4.404, 3.27, 19.42], [-1.886, 5.45, 19.42], [-3.145, 1.817, 21.155], [-5.661, -0.364, 21.155], [-2.514, -1.452, 21.155], [-5.032, -3.634, 21.154], [-1.884, 0.362, 21.155], [-4.404, -1.817, 21.155], [-2.514, 3.634, 21.155], [-5.031, 1.455, 21.156], [-3.773, 0.0, 22.89], [-1.261, 2.181, 22.889], [-4.399, 3.276, 22.888], [-1.882, 5.446, 22.888]]}, "structure_relaxed_in_r2scan": {"lattice_angstrom": [[-1.259, 6.541, 0.0], [-5.035, -4.361, 0.0], [1.35, -0.051, 36.784]], "species": ["B", "B", "B", "B", "B", "B", "B", "B", "Zr", "Zr", "Zr", "Zr", "C", "C", "C", "C", "C", "C", "C", "C", "C", "C", "C", "C", "C", "C", "C", "C", "C", "C", "C", "C", "C", "C", "C", "C", "C", "C", "C", "C", "C", "C", "C", "C", "C", "C", "C", "C", "C", "C", "C", "C", "C", "C", "C", "C", "C", "C", "C", "C", "C", "C", "C", "C", "C", "C", "C", "C", "C", "C", "C", "C", "C", "C", "C", "C", "C", "C", "C", "C", "C", "C", "C", "C", "C", "C", "C", "C", "C", "C", "C", "C", "C", "C", "C", "C", "C", "C", "C", "C", "C", "C", "C", "C", "C", "C", "C", "C", "C", "C", "C", "C", "C", "C", "C", "C", "C", "C", "C", "C", "C", "C", "C", "C", "C", "C", "C", "C", "C", "C", "C", "C", "C", "C", "C", "C", "C", "C", "C", "C", "C", "C", "C", "C", "C", "C", "C", "C", "C", "C", "C", "C", "Zr", "Zr", "Zr", "Zr", "B", "B", "B", "B", "B", "B", "B", "B", "Zr", "Zr", "Zr", "Zr", "B", "B", "B", "B", "B", "B", "B", "B", "Zr", "Zr", "Zr", "Zr", "B", "B", "B", "B", "B", "B", "B", "B", "Zr", "Zr", "Zr", "Zr"], "cartesian_positions_angstrom": [[-1.312, 0.772, -12.197], [-0.73, 2.587, -12.17], [-1.272, 5.855, -12.175], [-3.194, 0.339, -12.176], [-1.94, 4.019, -12.158], [-3.799, -1.42, -12.152], [-4.471, 1.865, -12.155], [-3.831, 3.662, -12.13], [-2.635, 2.082, -10.491], [-1.793, -1.025, -10.489], [-4.548, -3.129, -10.473], [-5.082, 0.018, -10.44], [-1.259, 0.734, -8.527], [-3.774, 0.735, -8.495], [-5.02, -1.456, -8.494], [-1.274, 5.088, -8.494], [-2.509, 2.939, -8.426], [-2.542, -1.472, -8.427], [-5.001, 2.891, -8.436], [-1.267, -0.728, -8.009], [-5.027, -2.907, -8.012], [-2.517, 1.465, -8.008], [-3.772, -0.727, -7.992], [-1.256, 3.636, -7.996], [-5.036, 1.456, -7.999], [-3.772, 3.632, -7.962], [-1.256, -0.723, -6.422], [-5.032, -2.911, -6.423], [-2.514, 1.449, -6.425], [-3.778, -0.725, -6.414], [-1.246, 3.637, -6.417], [-5.033, 1.444, -6.416], [-3.772, 3.632, -6.403], [-2.517, -0.001, -5.921], [-1.255, 2.18, -5.923], [0.005, -0.004, -5.923], [-3.774, 2.177, -5.916], [-2.511, 4.362, -5.916], [-5.03, -0.002, -5.908], [-3.774, -2.181, -5.916], [-1.257, 2.179, -4.368], [-2.512, 0.0, -4.368], [-1.256, 6.54, -4.369], [-3.774, 2.175, -4.366], [-2.512, 4.361, -4.367], [-5.033, -0.002, -4.363], [-3.776, -2.179, -4.367], [-5.034, -1.455, -3.855], [-1.256, 5.087, -3.855], [-3.773, 0.723, -3.856], [-5.033, 2.907, -3.859], [-1.254, 0.726, -3.857], [-2.516, 2.905, -3.858], [-2.514, -1.453, -3.858], [-5.036, -1.454, -2.313], [-1.259, 5.088, -2.313], [-3.777, 0.727, -2.313], [-5.036, 2.907, -2.313], [-1.259, 0.727, -2.313], [-2.518, 2.907, -2.313], [-2.518, -1.454, -2.313], [-3.777, -0.727, -1.799], [-5.036, 1.454, -1.799], [-2.518, 1.454, -1.799], [-3.777, 3.634, -1.799], [-5.036, -2.907, -1.799], [-1.259, 3.634, -1.799], [-1.259, -0.727, -1.799], [-3.777, -0.727, -0.257], [-5.036, 1.454, -0.257], [-2.518, 1.454, -0.257], [-3.777, 3.634, -0.257], [-5.036, -2.907, -0.257], [-1.259, 3.634, -0.257], [-1.259, -0.727, -0.257], [-2.518, 0.0, 0.257], [-3.777, 2.18, 0.257], [-1.259, 2.18, 0.257], [-2.518, 4.361, 0.257], [-3.777, -2.18, 0.257], [-5.036, 0.0, 0.257], [-1.259, 6.541, 0.257], [-2.518, 0.0, 1.799], [-3.777, 2.18, 1.799], [-1.259, 2.18, 1.799], [-2.518, 4.361, 1.799], [-3.777, -2.18, 1.799], [-5.036, 0.0, 1.799], [-1.259, 6.541, 1.799], [-1.259, 0.727, 2.313], [-2.518, 2.907, 2.313], [-5.036, -1.454, 2.313], [-1.259, 5.088, 2.313], [-2.518, -1.454, 2.313], [-3.777, 0.727, 2.313], [-5.036, 2.907, 2.313], [-1.26, 0.727, 3.856], [-2.519, 2.908, 3.855], [-5.038, -1.454, 3.855], [-1.259, 5.088, 3.856], [-2.519, -1.455, 3.856], [-3.776, 0.726, 3.856], [-5.036, 2.908, 3.855], [-1.26, -0.728, 4.367], [-3.778, -0.728, 4.368], [-5.035, 1.454, 4.367], [-5.036, -2.908, 4.368], [-3.777, 3.634, 4.37], [-1.26, 3.634, 4.369], [-2.519, 1.455, 4.368], [-5.037, -2.908, 5.911], [-3.776, -0.727, 5.914], [-3.779, 3.634, 5.915], [-1.26, -0.727, 5.912], [-2.517, 1.454, 5.91], [-1.26, 3.634, 5.912], [-5.037, 1.454, 5.912], [-1.259, 2.18, 6.42], [-2.517, 4.361, 6.423], [-5.036, 0.0, 6.422], [-3.781, -2.182, 6.425], [-2.518, 0.003, 6.423], [-6.296, 2.179, 6.422], [-3.778, 2.179, 6.421], [-1.259, 2.18, 7.966], [-2.518, 4.358, 7.972], [-2.516, 0.004, 7.973], [-3.779, -2.181, 7.974], [0.001, 0.0, 7.978], [-5.038, -0.0, 7.977], [-3.777, 2.179, 7.975], [-2.518, -1.451, 8.458], [-1.255, 0.735, 8.472], [-5.044, -1.456, 8.47], [-2.515, 2.9, 8.47], [-5.036, 2.904, 8.478], [-1.259, 5.088, 8.478], [-3.779, 0.729, 8.477], [-2.518, -1.452, 10.016], [-2.519, 2.905, 10.047], [-5.035, -1.451, 10.048], [-1.253, 0.726, 10.054], [-5.026, 2.909, 10.064], [-1.262, 5.088, 10.066], [-3.774, 0.715, 10.06], [-3.779, -0.759, 10.48], [-1.288, -0.711, 10.488], [-3.748, 3.652, 10.48], [-2.517, 1.443, 10.549], [-5.016, -2.901, 10.548], [-1.272, 3.636, 10.547], [-5.031, 1.447, 10.582], [-1.219, 2.166, 12.494], [-3.667, 0.104, 12.545], [-1.753, 5.313, 12.528], [-4.509, 3.211, 12.542], [-2.471, -1.478, 14.183], [-4.362, -1.834, 14.212], [-1.832, 0.32, 14.209], [-2.503, 3.604, 14.206], [-3.109, 1.846, 14.229], [-5.031, -3.67, 14.229], [-5.572, -0.402, 14.225], [-4.99, 1.414, 14.25], [-3.724, -0.022, 15.959], [-1.212, 2.155, 15.954], [-4.376, 3.254, 15.957], [-1.85, 5.421, 15.958], [-3.104, 1.801, 17.69], [-5.621, -0.382, 17.691], [-2.472, -1.471, 17.692], [-4.996, -3.654, 17.695], [-1.849, 0.337, 17.694], [-4.37, -1.845, 17.692], [-2.479, 3.604, 17.689], [-4.994, 1.424, 17.689], [-3.737, -0.023, 19.416], [-1.217, 2.158, 19.422], [-4.367, 3.249, 19.418], [-1.846, 5.428, 19.42], [-3.105, 1.798, 21.143], [-5.62, -0.381, 21.146], [-2.475, -1.469, 21.148], [-4.995, -3.65, 21.149], [-1.85, 0.334, 21.148], [-4.368, -1.844, 21.147], [-2.482, 3.606, 21.146], [-4.994, 1.429, 21.143], [-3.741, -0.02, 22.884], [-1.229, 2.157, 22.879], [-4.362, 3.255, 22.88], [-1.836, 5.422, 22.881]]}}, {"contact_face": "(10-11)", "contact_strains_percent": [6.0, -2.8], "area_angstrom2": 43.9, "formula": "C146B36Zr18", "electron_barrier_eV": 4.31, "hole_barrier_eV": 0.99, "interface_energy_J_per_m2": 3.78, "k_mesh": [4, 4, 1], "largest_force_eV_per_angstrom": 0.293, "relaxation_settled": true, "thickest_mixed_layer_angstrom": 0.0, "contact_atoms": 54, "contact_atoms_over_3.6_angstrom_from_the_semiconductors": 32, "structure_from_the_learned_potential": {"lattice_angstrom": [[-1.259, 6.541, 0.0], [-6.294, -2.18, 0.0], [1.102, 2.263, 32.041]], "species": ["B", "B", "B", "Zr", "Zr", "Zr", "B", "B", "B", "B", "B", "B", "Zr", "Zr", "Zr", "B", "B", "B", "C", "C", "C", "C", "C", "C", "C", "C", "C", "C", "C", "C", "C", "C", "C", "C", "C", "C", "C", "C", "C", "C", "C", "C", "C", "C", "C", "C", "C", "C", "C", "C", "C", "C", "C", "C", "C", "C", "C", "C", "C", "C", "C", "C", "C", "C", "C", "C", "C", "C", "C", "C", "C", "C", "C", "C", "C", "C", "C", "C", "C", "C", "C", "C", "C", "C", "C", "C", "C", "C", "C", "C", "C", "C", "C", "C", "C", "C", "C", "C", "C", "C", "C", "C", "C", "C", "C", "C", "C", "C", "C", "C", "C", "C", "C", "C", "C", "C", "C", "C", "C", "C", "C", "C", "C", "C", "C", "C", "C", "C", "C", "C", "C", "C", "C", "C", "C", "C", "C", "C", "C", "C", "C", "C", "C", "C", "C", "C", "C", "C", "C", "C", "C", "C", "C", "C", "C", "C", "C", "C", "C", "C", "C", "C", "C", "C", "B", "B", "B", "Zr", "Zr", "Zr", "B", "B", "B", "B", "B", "B", "Zr", "Zr", "Zr", "B", "B", "B", "B", "B", "B", "Zr", "Zr", "Zr", "B", "B", "B", "B", "B", "B", "Zr", "Zr", "Zr", "B", "B", "B"], "cartesian_positions_angstrom": [[-1.231, 0.701, -13.163], [-5.814, 1.417, -13.156], [-4.155, 4.314, -13.144], [-1.67, 4.837, -12.795], [-5.046, -0.998, -12.79], [-3.332, 1.927, -12.766], [-0.832, 2.461, -12.43], [-5.465, 3.141, -12.423], [-2.577, -0.525, -12.409], [-6.445, 3.694, -11.07], [-1.679, 3.13, -11.049], [-3.611, -0.166, -10.977], [-1.101, 0.566, -10.696], [-5.582, 1.342, -10.559], [-3.961, 4.151, -10.53], [-1.327, 4.836, -10.283], [-4.895, -1.322, -10.278], [-2.585, 2.283, -9.972], [-3.344, 0.943, -9.944], [-1.28, 5.056, -8.572], [-5.018, -1.425, -8.572], [-5.032, 2.908, -8.517], [-3.714, 0.735, -8.468], [-2.535, 2.865, -8.454], [-6.296, 0.724, -8.449], [-3.772, 5.099, -8.444], [-1.25, 0.74, -8.387], [-6.293, 3.629, -8.076], [-1.265, 3.616, -8.008], [-5.03, 1.465, -8.001], [-3.759, -0.724, -7.995], [-2.514, 5.813, -7.987], [-3.791, 3.632, -7.984], [-6.28, -0.72, -7.984], [-2.499, 1.442, -7.87], [-6.305, 3.639, -6.466], [-3.783, -0.722, -6.427], [-1.268, 3.64, -6.433], [-5.031, 1.462, -6.417], [-2.513, 5.812, -6.418], [-6.284, -0.726, -6.416], [-3.784, 3.637, -6.409], [-2.517, 1.459, -6.372], [-6.297, 2.188, -5.931], [-5.046, 4.36, -5.927], [-6.293, -2.182, -5.922], [-2.52, 4.364, -5.909], [-5.035, 0.004, -5.91], [-1.252, 2.187, -5.897], [-2.517, -0.003, -5.898], [-3.781, 2.188, -5.893], [-5.043, 4.359, -4.372], [-6.294, 2.181, -4.375], [-2.521, 4.363, -4.364], [-7.554, 4.359, -4.373], [-1.257, 2.185, -4.362], [-2.514, -0.005, -4.361], [-5.034, 0.002, -4.368], [-3.78, 2.179, -4.36], [-5.04, -1.453, -3.856], [-6.293, 0.726, -3.854], [-3.782, 5.086, -3.853], [-3.777, 0.723, -3.851], [-5.036, 2.906, -3.854], [-1.257, 5.087, -3.856], [-1.256, 0.729, -3.854], [-2.52, 2.912, -3.85], [-5.036, -1.454, -2.313], [-6.294, 0.727, -2.313], [-3.777, 5.088, -2.313], [-3.777, 0.727, -2.313], [-5.036, 2.907, -2.313], [-1.259, 5.088, -2.313], [-1.259, 0.727, -2.313], [-2.518, 2.907, -2.313], [-3.777, -0.727, -1.799], [-5.036, 1.454, -1.799], [-2.518, 5.814, -1.799], [-2.518, 1.454, -1.799], [-3.777, 3.634, -1.799], [-6.294, 3.634, -1.799], [-6.294, -0.727, -1.799], [-1.259, 3.634, -1.799], [-3.777, -0.727, -0.257], [-5.036, 1.454, -0.257], [-2.518, 5.814, -0.257], [-2.518, 1.454, -0.257], [-3.777, 3.634, -0.257], [-6.294, 3.634, -0.257], [-6.294, -0.727, -0.257], [-1.259, 3.634, -0.257], [-2.518, 0.0, 0.257], [-3.777, 2.18, 0.257], [-6.294, -2.18, 0.257], [-1.259, 2.18, 0.257], [-2.518, 4.361, 0.257], [-5.036, 4.361, 0.257], [-5.036, 0.0, 0.257], [-6.294, 2.18, 0.257], [-2.518, 0.0, 1.799], [-3.777, 2.18, 1.799], [-6.294, -2.18, 1.799], [-1.259, 2.18, 1.799], [-2.518, 4.361, 1.799], [-5.036, 4.361, 1.799], [-5.036, 0.0, 1.799], [-6.294, 2.18, 1.799], [-1.259, 0.727, 2.313], [-2.518, 2.907, 2.313], [-5.036, -1.454, 2.313], [-6.294, 0.727, 2.313], [-1.259, 5.088, 2.313], [-3.777, 5.088, 2.313], [-3.777, 0.727, 2.313], [-5.036, 2.907, 2.313], [-1.254, 0.724, 3.853], [-2.52, 2.9, 3.85], [-5.034, -1.455, 3.856], [-6.287, 0.723, 3.852], [-1.258, 5.083, 3.853], [-3.78, 5.089, 3.852], [-3.767, 0.724, 3.857], [-5.035, 2.899, 3.857], [-2.518, 5.815, 4.36], [-1.255, 3.625, 4.362], [-3.782, 3.633, 4.36], [-6.295, 3.63, 4.359], [-2.507, 1.452, 4.368], [-5.026, 1.442, 4.374], [-3.78, -0.728, 4.377], [-6.29, -0.728, 4.375], [-2.527, 5.819, 5.898], [-3.789, 3.631, 5.894], [-1.257, 3.636, 5.896], [-2.517, 1.46, 5.909], [-6.3, 3.627, 5.903], [-3.781, -0.726, 5.926], [-5.033, 1.445, 5.928], [-6.288, -0.726, 5.933], [-2.523, 4.359, 6.372], [-5.051, 4.36, 6.411], [-2.529, 0.016, 6.417], [-6.293, 2.172, 6.412], [-1.256, 2.19, 6.418], [-7.553, 4.353, 6.429], [-3.772, 2.178, 6.426], [-5.027, -0.007, 6.463], [-2.538, 4.365, 7.87], [-2.515, 0.002, 7.982], [-5.036, 4.354, 7.982], [-6.292, 2.164, 7.987], [-3.779, 2.191, 7.991], [-1.269, 6.517, 8.004], [-1.251, 2.184, 8.003], [-5.04, -0.011, 8.074], [-3.771, 5.092, 8.383], [-5.026, 2.907, 8.437], [-1.26, 0.713, 8.441], [-1.291, 5.046, 8.461], [-2.543, 2.959, 8.47], [-6.293, 0.723, 8.511], [-3.758, 0.748, 8.558], [-5.051, -1.497, 8.566], [-2.544, 3.382, 9.946], [-1.764, 4.708, 9.979], [-3.726, 0.904, 10.271], [-5.211, -1.648, 10.281], [-5.749, 2.274, 10.53], [-1.079, 1.64, 10.555], [-3.992, 5.136, 10.695], [-3.37, 2.596, 10.977], [-1.481, 5.918, 11.048], [-4.905, -0.108, 11.065], [-4.197, 3.314, 12.41], [-5.874, 0.464, 12.421], [-1.225, -0.225, 12.429], [-1.698, 3.884, 12.758], [-3.375, 0.938, 12.783], [-6.304, 4.599, 12.79], [-5.514, 2.184, 13.142], [-0.9, 1.48, 13.153], [-3.809, 5.09, 13.161], [-3.521, -0.896, 14.576], [-1.848, 2.023, 14.568], [-6.467, 2.74, 14.562], [-3.976, 3.242, 14.936], [-1.038, -0.388, 14.942], [-5.661, 0.341, 14.942], [-3.174, 0.84, 15.306], [-1.497, 3.752, 15.298], [-6.107, 4.481, 15.306], [-4.127, 1.39, 16.732], [-2.444, 4.299, 16.74], [-5.802, -1.51, 16.733], [-3.318, -1.013, 17.093], [-1.648, 1.896, 17.099], [-6.26, 2.627, 17.093], [-3.766, 3.129, 17.471], [-2.094, 6.03, 17.477], [-5.457, 0.221, 17.464]]}, "structure_relaxed_in_r2scan": {"lattice_angstrom": [[-1.259, 6.541, 0.0], [-6.294, -2.18, 0.0], [0.968, 2.353, 31.948]], "species": ["B", "B", "B", "Zr", "Zr", "Zr", "B", "B", "B", "B", "B", "B", "Zr", "Zr", "Zr", "B", "B", "B", "C", "C", "C", "C", "C", "C", "C", "C", "C", "C", "C", "C", "C", "C", "C", "C", "C", "C", "C", "C", "C", "C", "C", "C", "C", "C", "C", "C", "C", "C", "C", "C", "C", "C", "C", "C", "C", "C", "C", "C", "C", "C", "C", "C", "C", "C", "C", "C", "C", "C", "C", "C", "C", "C", "C", "C", "C", "C", "C", "C", "C", "C", "C", "C", "C", "C", "C", "C", "C", "C", "C", "C", "C", "C", "C", "C", "C", "C", "C", "C", "C", "C", "C", "C", "C", "C", "C", "C", "C", "C", "C", "C", "C", "C", "C", "C", "C", "C", "C", "C", "C", "C", "C", "C", "C", "C", "C", "C", "C", "C", "C", "C", "C", "C", "C", "C", "C", "C", "C", "C", "C", "C", "C", "C", "C", "C", "C", "C", "C", "C", "C", "C", "C", "C", "C", "C", "C", "C", "C", "C", "C", "C", "C", "C", "C", "C", "B", "B", "B", "Zr", "Zr", "Zr", "B", "B", "B", "B", "B", "B", "Zr", "Zr", "Zr", "B", "B", "B", "B", "B", "B", "Zr", "Zr", "Zr", "B", "B", "B", "B", "B", "B", "Zr", "Zr", "Zr", "B", "B", "B"], "cartesian_positions_angstrom": [[-1.171, 0.638, -13.108], [-5.751, 1.344, -13.117], [-4.092, 4.245, -13.106], [-1.601, 4.769, -12.752], [-4.982, -1.069, -12.744], [-3.267, 1.858, -12.688], [-0.778, 2.401, -12.391], [-5.411, 3.075, -12.39], [-2.523, -0.592, -12.355], [-6.388, 3.633, -11.062], [-1.63, 3.081, -11.041], [-3.553, -0.227, -10.952], [-1.008, 0.436, -10.598], [-5.537, 1.27, -10.526], [-3.925, 4.078, -10.501], [-1.269, 4.771, -10.282], [-4.836, -1.367, -10.278], [-2.514, 2.23, -9.964], [-3.3, 0.917, -9.96], [-1.264, 5.038, -8.569], [-5.013, -1.448, -8.568], [-5.026, 2.89, -8.514], [-3.706, 0.721, -8.463], [-2.521, 2.847, -8.452], [-6.299, 0.704, -8.44], [-3.756, 5.096, -8.452], [-1.252, 0.732, -8.366], [-6.286, 3.61, -8.069], [-1.258, 3.603, -7.994], [-5.024, 1.446, -7.994], [-3.755, -0.74, -8.0], [-2.502, 5.797, -7.988], [-3.777, 3.619, -7.984], [-6.278, -0.734, -7.986], [-2.495, 1.432, -7.863], [-6.291, 3.628, -6.462], [-3.774, -0.73, -6.43], [-1.266, 3.627, -6.428], [-5.025, 1.45, -6.418], [-2.502, 5.806, -6.415], [-6.275, -0.736, -6.415], [-3.776, 3.627, -6.415], [-2.506, 1.446, -6.37], [-6.293, 2.174, -5.936], [-5.034, 4.355, -5.93], [-6.28, -2.191, -5.92], [-2.514, 4.357, -5.909], [-5.027, -0.004, -5.911], [-1.243, 2.175, -5.898], [-2.51, -0.013, -5.901], [-3.771, 2.174, -5.897], [-5.036, 4.356, -4.374], [-6.287, 2.179, -4.378], [-2.515, 4.359, -4.364], [-7.542, 4.356, -4.371], [-1.247, 2.176, -4.362], [-2.508, -0.009, -4.364], [-5.03, -0.001, -4.367], [-3.771, 2.177, -4.362], [-5.029, -1.456, -3.855], [-6.288, 0.725, -3.854], [-3.776, 5.083, -3.853], [-3.77, 0.719, -3.852], [-5.029, 2.903, -3.857], [-1.251, 5.084, -3.858], [-1.247, 0.72, -3.853], [-2.51, 2.906, -3.853], [-5.036, -1.454, -2.313], [-6.294, 0.727, -2.313], [-3.777, 5.088, -2.313], [-3.777, 0.727, -2.313], [-5.036, 2.907, -2.313], [-1.259, 5.088, -2.313], [-1.259, 0.727, -2.313], [-2.518, 2.907, -2.313], [-3.777, -0.727, -1.799], [-5.036, 1.454, -1.799], [-2.518, 5.814, -1.799], [-2.518, 1.454, -1.799], [-3.777, 3.634, -1.799], [-6.294, 3.634, -1.799], [-6.294, -0.727, -1.799], [-1.259, 3.634, -1.799], [-3.777, -0.727, -0.257], [-5.036, 1.454, -0.257], [-2.518, 5.814, -0.257], [-2.518, 1.454, -0.257], [-3.777, 3.634, -0.257], [-6.294, 3.634, -0.257], [-6.294, -0.727, -0.257], [-1.259, 3.634, -0.257], [-2.518, 0.0, 0.257], [-3.777, 2.18, 0.257], [-6.294, -2.18, 0.257], [-1.259, 2.18, 0.257], [-2.518, 4.361, 0.257], [-5.036, 4.361, 0.257], [-5.036, 0.0, 0.257], [-6.294, 2.18, 0.257], [-2.518, 0.0, 1.799], [-3.777, 2.18, 1.799], [-6.294, -2.18, 1.799], [-1.259, 2.18, 1.799], [-2.518, 4.361, 1.799], [-5.036, 4.361, 1.799], [-5.036, 0.0, 1.799], [-6.294, 2.18, 1.799], [-1.259, 0.727, 2.313], [-2.518, 2.907, 2.313], [-5.036, -1.454, 2.313], [-6.294, 0.727, 2.313], [-1.259, 5.088, 2.313], [-3.777, 5.088, 2.313], [-3.777, 0.727, 2.313], [-5.036, 2.907, 2.313], [-1.26, 0.73, 3.853], [-2.522, 2.91, 3.852], [-5.034, -1.452, 3.859], [-6.292, 0.726, 3.857], [-1.262, 5.088, 3.852], [-3.781, 5.09, 3.852], [-3.775, 0.726, 3.856], [-5.039, 2.906, 3.853], [-2.521, 5.822, 4.362], [-1.257, 3.632, 4.36], [-3.787, 3.635, 4.364], [-6.298, 3.633, 4.364], [-2.517, 1.458, 4.366], [-5.032, 1.451, 4.374], [-3.778, -0.724, 4.371], [-6.293, -0.727, 4.377], [-2.525, 5.82, 5.898], [-3.787, 3.632, 5.9], [-1.256, 3.632, 5.895], [-2.521, 1.465, 5.91], [-6.301, 3.634, 5.909], [-3.78, -0.726, 5.92], [-5.036, 1.446, 5.931], [-6.284, -0.726, 5.936], [-2.522, 4.362, 6.368], [-5.05, 4.363, 6.416], [-2.527, 0.017, 6.411], [-6.292, 2.178, 6.417], [-1.256, 2.184, 6.42], [-7.555, 4.354, 6.428], [-3.779, 2.18, 6.432], [-5.025, -0.003, 6.468], [-2.539, 4.366, 7.862], [-2.522, 0.01, 7.984], [-5.049, 4.362, 7.988], [-6.298, 2.166, 7.984], [-3.79, 2.188, 8.002], [-1.276, 6.524, 7.996], [-1.26, 2.183, 7.995], [-5.047, -0.01, 8.073], [-3.767, 5.095, 8.362], [-5.031, 2.924, 8.45], [-1.267, 0.708, 8.438], [-1.3, 5.051, 8.448], [-2.548, 2.962, 8.461], [-6.302, 0.72, 8.516], [-3.771, 0.745, 8.57], [-5.065, -1.488, 8.569], [-2.58, 3.41, 9.958], [-1.834, 4.748, 9.961], [-3.787, 0.938, 10.278], [-5.292, -1.628, 10.282], [-5.822, 2.265, 10.5], [-1.153, 1.647, 10.526], [-4.143, 5.147, 10.599], [-3.441, 2.618, 10.952], [-1.534, 5.936, 11.04], [-4.974, -0.088, 11.062], [-4.272, 3.326, 12.354], [-5.946, 0.478, 12.392], [-1.292, -0.208, 12.392], [-1.777, 3.908, 12.689], [-3.453, 0.959, 12.744], [-6.382, 4.625, 12.754], [-5.59, 2.206, 13.107], [-0.98, 1.5, 13.117], [-3.88, 5.114, 13.108], [-3.595, -0.87, 14.521], [-1.925, 2.046, 14.519], [-6.544, 2.762, 14.51], [-4.048, 3.267, 14.899], [-1.109, -0.366, 14.91], [-5.731, 0.364, 14.909], [-3.241, 0.86, 15.274], [-1.569, 3.775, 15.26], [-6.181, 4.499, 15.266], [-4.205, 1.417, 16.675], [-2.517, 4.322, 16.689], [-5.878, -1.49, 16.683], [-3.389, -0.987, 17.04], [-1.717, 1.922, 17.049], [-6.333, 2.651, 17.039], [-3.834, 3.151, 17.432], [-2.165, 6.05, 17.438], [-5.526, 0.247, 17.427]]}}, {"contact_face": "(10-11)", "contact_strains_percent": [6.0, -2.8], "area_angstrom2": 43.9, "formula": "C147B35Zr18", "electron_barrier_eV": 4.38, "hole_barrier_eV": 0.92, "interface_energy_J_per_m2": 3.84, "k_mesh": [4, 4, 1], "largest_force_eV_per_angstrom": 0.242, "relaxation_settled": true, "thickest_mixed_layer_angstrom": 0.2, "contact_atoms": 53, "contact_atoms_over_3.6_angstrom_from_the_semiconductors": 28, "structure_from_the_learned_potential": {"lattice_angstrom": [[-1.259, 6.541, 0.0], [-6.294, -2.18, 0.0], [1.195, 2.178, 32.036]], "species": ["B", "B", "B", "Zr", "Zr", "Zr", "B", "B", "B", "B", "B", "B", "Zr", "Zr", "Zr", "B", "B", "B", "C", "C", "C", "C", "C", "C", "C", "C", "C", "C", "C", "C", "C", "C", "C", "C", "C", "C", "C", "C", "C", "C", "C", "C", "C", "C", "C", "C", "C", "C", "C", "C", "C", "C", "C", "C", "C", "C", "C", "C", "C", "C", "C", "C", "C", "C", "C", "C", "C", "C", "C", "C", "C", "C", "C", "C", "C", "C", "C", "C", "C", "C", "C", "C", "C", "C", "C", "C", "C", "C", "C", "C", "C", "C", "C", "C", "C", "C", "C", "C", "C", "C", "C", "C", "C", "C", "C", "C", "C", "C", "C", "C", "C", "C", "C", "C", "C", "C", "C", "C", "C", "C", "C", "C", "C", "C", "C", "C", "C", "C", "C", "C", "C", "C", "C", "C", "C", "C", "C", "C", "C", "C", "C", "C", "C", "C", "C", "C", "C", "C", "C", "C", "C", "C", "C", "C", "C", "C", "C", "C", "C", "C", "C", "C", "C", "C", "B", "C", "B", "Zr", "Zr", "Zr", "B", "B", "B", "B", "B", "B", "Zr", "Zr", "Zr", "B", "B", "B", "B", "B", "B", "Zr", "Zr", "Zr", "B", "B", "B", "B", "B", "B", "Zr", "Zr", "Zr", "B", "B", "B"], "cartesian_positions_angstrom": [[-3.712, 5.058, -13.182], [-5.425, 2.164, -13.161], [-0.789, 1.444, -13.149], [-3.275, 0.922, -12.8], [-6.198, 4.574, -12.793], [-1.612, 3.828, -12.777], [-4.112, 3.292, -12.441], [-5.777, 0.436, -12.434], [-1.107, -0.262, -12.42], [-4.799, -0.11, -11.08], [-3.262, 2.635, -11.052], [-1.339, 5.916, -10.97], [-3.848, 5.191, -10.735], [-5.646, 2.229, -10.562], [-0.969, 1.594, -10.537], [-3.628, 0.928, -10.282], [-5.094, -1.628, -10.278], [-2.359, 3.476, -9.97], [-1.607, 4.813, -9.932], [-5.048, -1.484, -8.569], [-3.75, 0.766, -8.571], [-6.301, 0.739, -8.48], [-1.288, 5.053, -8.452], [-2.466, 2.935, -8.452], [-5.029, 2.921, -8.433], [-1.261, 0.704, -8.432], [-3.781, 5.09, -8.421], [-3.777, -0.72, -8.038], [-6.297, -0.728, -8.017], [-5.031, 1.461, -8.024], [-6.3, 3.63, -7.992], [-2.504, 1.464, -7.986], [-3.783, 3.644, -7.971], [-2.538, 5.815, -7.945], [-1.244, 3.628, -7.893], [-3.807, -0.706, -6.443], [-6.293, 3.637, -6.428], [-6.29, -0.722, -6.418], [-2.513, 1.452, -6.422], [-5.028, 1.462, -6.428], [-3.778, 3.626, -6.409], [-2.52, 5.821, -6.398], [-1.256, 3.639, -6.383], [-5.035, 4.377, -5.925], [-5.049, 0.017, -5.913], [-2.531, -0.003, -5.917], [-1.254, 6.545, -5.911], [-3.771, 2.175, -5.909], [-6.289, 2.185, -5.901], [-1.254, 2.184, -5.901], [-2.529, 4.366, -5.891], [-5.04, 4.366, -4.373], [-5.038, 0.004, -4.368], [-2.524, 0.0, -4.371], [-1.256, 2.175, -4.362], [-6.296, -2.178, -4.369], [-6.282, 2.188, -4.361], [-3.776, 2.183, -4.366], [-2.518, 4.362, -4.361], [-5.041, -1.448, -3.859], [-6.29, 0.729, -3.855], [-3.78, 5.087, -3.855], [-3.782, 0.727, -3.856], [-5.029, 2.914, -3.848], [-1.258, 5.092, -3.856], [-1.259, 0.725, -3.853], [-2.518, 2.908, -3.849], [-5.036, -1.454, -2.313], [-6.294, 0.727, -2.313], [-3.777, 5.088, -2.313], [-3.777, 0.727, -2.313], [-5.036, 2.907, -2.313], [-1.259, 5.088, -2.313], [-1.259, 0.727, -2.313], [-2.518, 2.907, -2.313], [-3.777, -0.727, -1.799], [-5.036, 1.454, -1.799], [-2.518, 5.814, -1.799], [-2.518, 1.454, -1.799], [-3.777, 3.634, -1.799], [-6.294, 3.634, -1.799], [-6.294, -0.727, -1.799], [-1.259, 3.634, -1.799], [-3.777, -0.727, -0.257], [-5.036, 1.454, -0.257], [-2.518, 5.814, -0.257], [-2.518, 1.454, -0.257], [-3.777, 3.634, -0.257], [-6.294, 3.634, -0.257], [-6.294, -0.727, -0.257], [-1.259, 3.634, -0.257], [-2.518, 0.0, 0.257], [-3.777, 2.18, 0.257], [-6.294, -2.18, 0.257], [-1.259, 2.18, 0.257], [-2.518, 4.361, 0.257], [-5.036, 4.361, 0.257], [-5.036, 0.0, 0.257], [-6.294, 2.18, 0.257], [-2.518, 0.0, 1.799], [-3.777, 2.18, 1.799], [-6.294, -2.18, 1.799], [-1.259, 2.18, 1.799], [-2.518, 4.361, 1.799], [-5.036, 4.361, 1.799], [-5.036, 0.0, 1.799], [-6.294, 2.18, 1.799], [-1.259, 0.727, 2.313], [-2.518, 2.907, 2.313], [-5.036, -1.454, 2.313], [-6.294, 0.727, 2.313], [-1.259, 5.088, 2.313], [-3.777, 5.088, 2.313], [-3.777, 0.727, 2.313], [-5.036, 2.907, 2.313], [-1.257, 0.732, 3.852], [-2.518, 2.909, 3.855], [-5.037, -1.451, 3.853], [-6.292, 0.732, 3.851], [-1.257, 5.088, 3.848], [-3.77, 5.088, 3.856], [-3.778, 0.73, 3.85], [-5.032, 2.908, 3.857], [-6.295, 3.636, 4.362], [-6.291, -0.718, 4.361], [-3.774, -0.728, 4.361], [-2.518, 5.817, 4.363], [-2.517, 1.454, 4.367], [-5.033, 1.458, 4.375], [-1.259, 3.636, 4.363], [-3.772, 3.631, 4.369], [-6.298, 3.641, 5.894], [-6.304, -0.715, 5.902], [-3.774, -0.722, 5.906], [-2.525, 5.816, 5.902], [-2.521, 1.447, 5.916], [-5.034, 1.459, 5.923], [-1.261, 3.634, 5.904], [-3.769, 3.632, 5.915], [-0.014, 0.014, 6.392], [-6.305, 2.187, 6.404], [-5.034, 4.363, 6.397], [-5.029, -0.0, 6.423], [-2.522, 0.005, 6.426], [-2.51, 4.362, 6.424], [-1.276, 2.185, 6.422], [-3.762, 2.17, 6.444], [-0.021, 0.019, 7.899], [-5.03, 4.35, 7.943], [-6.298, 2.191, 7.969], [-2.529, 4.388, 7.984], [-5.046, -0.001, 7.992], [-2.53, 0.002, 8.021], [-1.269, 2.199, 8.019], [-3.782, 2.186, 8.04], [-5.04, 2.908, 8.424], [-3.806, 5.084, 8.437], [-5.056, -1.49, 8.439], [-6.294, 0.742, 8.445], [-1.275, 5.158, 8.459], [-1.258, 0.732, 8.48], [-2.518, 2.96, 8.568], [-3.807, 0.705, 8.563], [-6.359, 4.667, 9.919], [-7.164, 3.355, 9.992], [-3.865, 0.574, 10.22], [-2.434, 3.116, 10.267], [-3.185, 5.756, 10.532], [-6.593, -0.15, 10.562], [-4.934, 2.858, 10.715], [-4.274, -1.073, 10.922], [-2.776, 1.551, 11.014], [-1.144, 4.29, 11.035], [-4.724, 4.741, 12.38], [-1.812, 0.998, 12.399], [-6.443, 1.694, 12.417], [-7.239, 4.129, 12.749], [-2.634, 3.416, 12.77], [-4.305, 0.54, 12.792], [-2.161, -0.709, 13.127], [-0.486, 2.174, 13.134], [-5.129, 2.926, 13.16], [-5.834, -0.548, 14.553], [-2.469, 5.278, 14.546], [-4.157, 2.378, 14.566], [-6.644, 1.863, 14.93], [-2.021, 1.136, 14.926], [-4.963, 4.779, 14.92], [-7.441, 4.264, 15.285], [-2.831, 3.536, 15.292], [-4.506, 0.635, 15.294], [-6.495, 3.721, 16.727], [-1.879, 2.988, 16.72], [-3.554, 0.088, 16.721], [-6.035, -0.42, 17.084], [-2.682, 5.39, 17.077], [-4.365, 2.49, 17.08], [-6.846, 1.986, 17.464], [-2.225, 1.254, 17.447], [-5.174, 4.888, 17.458]]}, "structure_relaxed_in_r2scan": {"lattice_angstrom": [[-1.259, 6.541, 0.0], [-6.294, -2.18, 0.0], [1.312, 2.063, 31.959]], "species": ["B", "B", "B", "Zr", "Zr", "Zr", "B", "B", "B", "B", "B", "B", "Zr", "Zr", "Zr", "B", "B", "B", "C", "C", "C", "C", "C", "C", "C", "C", "C", "C", "C", "C", "C", "C", "C", "C", "C", "C", "C", "C", "C", "C", "C", "C", "C", "C", "C", "C", "C", "C", "C", "C", "C", "C", "C", "C", "C", "C", "C", "C", "C", "C", "C", "C", "C", "C", "C", "C", "C", "C", "C", "C", "C", "C", "C", "C", "C", "C", "C", "C", "C", "C", "C", "C", "C", "C", "C", "C", "C", "C", "C", "C", "C", "C", "C", "C", "C", "C", "C", "C", "C", "C", "C", "C", "C", "C", "C", "C", "C", "C", "C", "C", "C", "C", "C", "C", "C", "C", "C", "C", "C", "C", "C", "C", "C", "C", "C", "C", "C", "C", "C", "C", "C", "C", "C", "C", "C", "C", "C", "C", "C", "C", "C", "C", "C", "C", "C", "C", "C", "C", "C", "C", "C", "C", "C", "C", "C", "C", "C", "C", "C", "C", "C", "C", "C", "C", "B", "C", "B", "Zr", "Zr", "Zr", "B", "B", "B", "B", "B", "B", "Zr", "Zr", "Zr", "B", "B", "B", "B", "B", "B", "Zr", "Zr", "Zr", "B", "B", "B", "B", "B", "B", "Zr", "Zr", "Zr", "B", "B", "B"], "cartesian_positions_angstrom": [[-3.792, 5.101, -13.134], [-5.511, 2.21, -13.121], [-0.866, 1.49, -13.114], [-3.363, 0.962, -12.769], [-6.273, 4.621, -12.76], [-1.693, 3.876, -12.729], [-4.185, 3.328, -12.4], [-5.85, 0.477, -12.41], [-1.18, -0.213, -12.369], [-4.848, -0.086, -11.088], [-3.317, 2.644, -11.047], [-1.412, 5.962, -10.948], [-3.949, 5.272, -10.65], [-5.685, 2.253, -10.504], [-1.004, 1.649, -10.469], [-3.679, 0.972, -10.287], [-5.166, -1.615, -10.278], [-2.422, 3.505, -9.976], [-1.655, 4.808, -9.964], [-5.051, -1.483, -8.57], [-3.754, 0.761, -8.57], [-6.313, 0.743, -8.473], [-1.289, 5.047, -8.459], [-2.475, 2.937, -8.451], [-5.025, 2.932, -8.442], [-1.286, 0.693, -8.437], [-3.78, 5.078, -8.428], [-3.785, -0.723, -8.038], [-6.304, -0.733, -8.034], [-5.032, 1.46, -8.029], [-6.304, 3.63, -8.007], [-2.516, 1.461, -7.995], [-3.778, 3.64, -7.962], [-2.538, 5.805, -7.948], [-1.25, 3.63, -7.901], [-3.8, -0.718, -6.452], [-6.306, 3.636, -6.433], [-6.293, -0.727, -6.424], [-2.524, 1.459, -6.428], [-5.041, 1.454, -6.424], [-3.777, 3.626, -6.414], [-2.521, 5.815, -6.408], [-1.252, 3.633, -6.388], [-5.043, 4.364, -5.93], [-5.041, 0.005, -5.923], [-2.532, 0.004, -5.924], [-1.263, 6.543, -5.913], [-3.784, 2.175, -5.912], [-6.294, 2.186, -5.907], [-1.258, 2.176, -5.911], [-2.521, 4.361, -5.896], [-5.04, 4.366, -4.376], [-5.04, 0.0, -4.367], [-2.526, -0.0, -4.374], [-1.259, 2.177, -4.366], [-6.299, -2.177, -4.366], [-6.294, 2.183, -4.363], [-3.781, 2.183, -4.366], [-2.52, 4.36, -4.363], [-5.041, -1.453, -3.857], [-6.295, 0.727, -3.855], [-3.78, 5.088, -3.857], [-3.782, 0.73, -3.858], [-5.04, 2.91, -3.855], [-1.262, 5.089, -3.854], [-1.264, 0.728, -3.855], [-2.519, 2.906, -3.853], [-5.036, -1.454, -2.313], [-6.294, 0.727, -2.313], [-3.777, 5.088, -2.313], [-3.777, 0.727, -2.313], [-5.036, 2.907, -2.313], [-1.259, 5.088, -2.313], [-1.259, 0.727, -2.313], [-2.518, 2.907, -2.313], [-3.777, -0.727, -1.799], [-5.036, 1.454, -1.799], [-2.518, 5.814, -1.799], [-2.518, 1.454, -1.799], [-3.777, 3.634, -1.799], [-6.294, 3.634, -1.799], [-6.294, -0.727, -1.799], [-1.259, 3.634, -1.799], [-3.777, -0.727, -0.257], [-5.036, 1.454, -0.257], [-2.518, 5.814, -0.257], [-2.518, 1.454, -0.257], [-3.777, 3.634, -0.257], [-6.294, 3.634, -0.257], [-6.294, -0.727, -0.257], [-1.259, 3.634, -0.257], [-2.518, 0.0, 0.257], [-3.777, 2.18, 0.257], [-6.294, -2.18, 0.257], [-1.259, 2.18, 0.257], [-2.518, 4.361, 0.257], [-5.036, 4.361, 0.257], [-5.036, 0.0, 0.257], [-6.294, 2.18, 0.257], [-2.518, 0.0, 1.799], [-3.777, 2.18, 1.799], [-6.294, -2.18, 1.799], [-1.259, 2.18, 1.799], [-2.518, 4.361, 1.799], [-5.036, 4.361, 1.799], [-5.036, 0.0, 1.799], [-6.294, 2.18, 1.799], [-1.259, 0.727, 2.313], [-2.518, 2.907, 2.313], [-5.036, -1.454, 2.313], [-6.294, 0.727, 2.313], [-1.259, 5.088, 2.313], [-3.777, 5.088, 2.313], [-3.777, 0.727, 2.313], [-5.036, 2.907, 2.313], [-1.255, 0.724, 3.855], [-2.515, 2.9, 3.856], [-5.032, -1.456, 3.853], [-6.292, 0.725, 3.856], [-1.258, 5.083, 3.854], [-3.776, 5.083, 3.855], [-3.771, 0.723, 3.855], [-5.031, 2.899, 3.857], [-6.291, 3.63, 4.36], [-6.29, -0.724, 4.365], [-3.775, -0.728, 4.365], [-2.522, 5.81, 4.363], [-2.512, 1.448, 4.368], [-5.028, 1.447, 4.375], [-1.26, 3.629, 4.366], [-3.772, 3.626, 4.371], [-6.292, 3.625, 5.892], [-6.296, -0.726, 5.911], [-3.774, -0.731, 5.91], [-2.52, 5.806, 5.905], [-2.51, 1.441, 5.921], [-5.024, 1.447, 5.929], [-1.258, 3.63, 5.912], [-3.771, 3.619, 5.921], [-0.004, -0.0, 6.388], [-6.297, 2.175, 6.414], [-5.034, 4.354, 6.404], [-5.029, -0.01, 6.434], [-2.518, -0.006, 6.425], [-2.513, 4.351, 6.424], [-1.26, 2.18, 6.425], [-3.754, 2.16, 6.451], [-0.011, -0.003, 7.899], [-5.024, 4.334, 7.939], [-6.284, 2.178, 7.964], [-2.516, 4.361, 7.989], [-5.036, -0.021, 8.012], [-2.52, -0.016, 8.02], [-1.254, 2.178, 8.028], [-3.768, 2.162, 8.039], [-5.033, 2.898, 8.427], [-3.792, 5.053, 8.436], [-5.052, -1.515, 8.443], [-6.276, 0.742, 8.462], [-1.257, 5.131, 8.449], [-1.242, 0.708, 8.475], [-2.506, 2.931, 8.556], [-3.791, 0.678, 8.573], [-6.333, 4.601, 9.934], [-7.134, 3.309, 9.992], [-3.803, 0.498, 10.234], [-2.405, 3.07, 10.257], [-3.15, 5.681, 10.515], [-6.601, -0.224, 10.502], [-4.887, 2.742, 10.653], [-4.233, -1.099, 10.877], [-2.742, 1.484, 10.999], [-1.125, 4.218, 11.023], [-4.689, 4.679, 12.327], [-1.777, 0.927, 12.376], [-6.424, 1.615, 12.384], [-7.194, 4.056, 12.706], [-2.598, 3.334, 12.741], [-4.263, 0.468, 12.76], [-2.119, -0.783, 13.093], [-0.452, 2.098, 13.1], [-5.094, 2.851, 13.116], [-5.8, -0.626, 14.51], [-2.43, 5.206, 14.504], [-4.122, 2.304, 14.522], [-6.611, 1.791, 14.898], [-1.988, 1.061, 14.901], [-4.926, 4.709, 14.89], [-7.411, 4.196, 15.259], [-2.797, 3.47, 15.261], [-4.475, 0.566, 15.268], [-6.458, 3.649, 16.682], [-1.839, 2.917, 16.676], [-3.516, 0.012, 16.676], [-6.003, -0.491, 17.045], [-2.646, 5.318, 17.038], [-4.333, 2.419, 17.038], [-6.81, 1.921, 17.436], [-2.195, 1.185, 17.421], [-5.144, 4.818, 17.427]]}}], "notes_on_the_results": {"notes": ["the search could add or remove atoms at the chemical potentials given, as if from a reservoir, and the interface energy includes what that gained; had the two crystals been their only source, with pure elements left over, the same cells would give 4.12 J/m², or less if those elements reacted in turn"]}, "run_times": ["structure search with the learned potential PET-MAD, 6 runs (176 to 273 atoms): 855 to 1,498 s each on 16 vCPUs (AMD EPYC, Intel Xeon).", "r²SCAN relaxation in our DFT code, 3 runs (192 to 200 atoms): 118 to 265 s each on 16 vCPUs (AMD EPYC, Intel Xeon).", "r²SCAN single point in our DFT code (192 atoms): 772 s on 16 vCPUs (Intel Xeon).", "r²SCAN single point in our DFT code, 2 runs (200 atoms): 75 to 208 s each on 16 vCPUs (AMD EPYC, Intel Xeon)."]}